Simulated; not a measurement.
{"material": "amorphous Zn₀.₆Al₀.₄O₁.₂ on Si₃Ge", "family": "amorphous insulators on silicon, germanium and other cubic channels", "design": {"channel": "Si3Ge", "host": "Zn", "guest": "Al", "share": 0.4, "nitrogen": 0}, "what": "one periodic stack of amorphous Zn₀.₆Al₀.₄O₁.₂ and Si₃Ge(001), with two interfaces", "formula": "Al28Zn42Ge24O100Si64", "method": "A stack is periodic, with two abrupt interfaces on Si₃Ge(001), and has no native oxide, interlayer, hydrogen or fixed charge. The insulator has just enough extra anions to take the electrons of the faces' cut bonds. The channel is an unstrained, ordered cell of eight atoms, and not a random alloy. The insulator was melted and quenched between the faces by the learned potential PET-MAD, with every mass set to 25 u, under restraints that keep the channel whole, its back bonds free of anions, the anions apart and the film unpolarised. Then r²SCAN relaxed it for up to about eight steps at one k-point, with the channel's inner planes held, and lined up the two sides by the potentials at their atoms. The insulator's edges are medians over 6 cells of the glass alone, which PET-MAD quenched and r²SCAN relaxed. They are from PBE0 with 1/ε∞ of exact exchange, in one snapshot of PET-MAD's zero-point and 300 K vibrations. The channel's edges are HSE06's at r²SCAN's lattice, with the valence edge raised as spin–orbit coupling raises r²SCAN's. The code is our DFT code, but for the channel's lattice and spin–orbit shift and the glass's ε∞, which are VASP's.", "check_against_measurements": {"summary": "This method failed its check, against internal photoemission from one group on 12 channels and photoemission from seven groups on silicon. Between channels, a change in the insulator's conduction edge over the channel's valence edge was 0.68 eV off (root mean square), where 0.5 was allowed and predicting no change gives 0.70. A change of insulator was 0.69 eV off for electrons, against 0.64, and 0.87 for holes, against 0.92. Without silica, both were about twice as far off as predicting no change. Against internal photoemission, the conduction edges of insulators other than silica lay 0.5 eV too low on silicon, on average, and 0.5 eV too high on germanium. Barriers for holes were 0.7 eV too high on average, and Al₂O₃'s and HfO₂'s on silicon 0.9 to 2.3 eV too high. Nine of the alloy channels weren't compared, SiGe among them. The channel's gap, which the barrier for electrons subtracts, is unchecked, as are the density, the permittivity and the bonds.", "properties": {}}, "caveats": ["The potential feels no long-range field, and it sets where the ions near the interface end up, and so the interface's dipole. Melting eight pairs again in r²SCAN moved their mean barriers by up to 0.7 eV, and the standard errors leave that out.", "A stack has a gap if r²SCAN gives it over 0.3 eV at its one k-point. The others are averaged in, and the mean is unsound if they are the majority.", "By our own rule, a cell is partly crystallised if its cations' strongest Bragg peak is over half a perfect crystal's. Glassy ones have 0.15 to 0.4 of it, and some lie between.", "The hybrid's gaps of these glasses can miss those of real films by about 2 eV either way. Silica's is 9.9 eV against a measured 8.9 (Afanas'ev and Stesmans, 2000)."], "this_stack": {"electron_barrier_ev": -0.125, "hole_barrier_ev": 3.947, "r2scan_gap_at_one_k_point_ev": 0.356}, "mean_of_all_stacks": {"electron_barrier_ev": -0.019, "hole_barrier_ev": 3.842, "percent_with_a_gap": 50.0}, "partly_crystallised": false, "strongest_bragg_peak_of_the_cations": 0.175, "mean_atom_of_the_channel_faces": {"bonds_to_insulator_anions": 2.062, "bonds_to_insulator_cations": 0.062, "bonds_along_the_face": 0.0, "share_with_under_four_bonds": 0.0}, "largest_force_left_ev_angstrom": 0.14, "quench_ps": 15.0, "structure_from_learned_potential": {"lattice_angstrom": [[10.99, 0.0, 0.0], [0.0, 10.99, 0.0], [0.0, 0.0, 34.42]], "sites_fractional": [["Si", 0.9814, 0.9845, 0.3997], ["Si", 0.2756, 0.2848, 0.4054], ["Si", 0.9822, 0.4811, 0.3994], ["Si", 0.2906, 0.7658, 0.4009], ["Si", 0.4912, 0.982, 0.4023], ["Si", 0.7823, 0.2651, 0.4002], ["Si", 0.4872, 0.4902, 0.3971], ["Si", 0.7693, 0.7739, 0.401], ["Ge", 0.1264, 0.3718, 0.3618], ["Si", 0.3787, 0.131, 0.3659], ["Ge", 0.1299, 0.8691, 0.3644], ["Si", 0.3858, 0.6313, 0.3567], ["Ge", 0.6322, 0.3713, 0.3621], ["Si", 0.8831, 0.1262, 0.3589], ["Ge", 0.6272, 0.8758, 0.3601], ["Si", 0.876, 0.6274, 0.3613], ["Si", 0.004, 0.251, 0.3193], ["Ge", 0.2526, 0.0037, 0.3226], ["Si", 0.0029, 0.749, 0.321], ["Ge", 0.2503, 0.5029, 0.3199], ["Si", 0.5009, 0.2485, 0.3216], ["Ge", 0.7517, 0.0046, 0.3193], ["Si", 0.5057, 0.7542, 0.3179], ["Ge", 0.7511, 0.5035, 0.3201], ["Si", 0.1236, 0.1264, 0.2794], ["Si", 0.3764, 0.3736, 0.2794], ["Si", 0.1236, 0.6264, 0.2794], ["Si", 0.3764, 0.8736, 0.2794], ["Si", 0.6236, 0.1264, 0.2794], ["Si", 0.8764, 0.3736, 0.2794], ["Si", 0.6236, 0.6264, 0.2794], ["Si", 0.8764, 0.8736, 0.2794], ["Si", 0.9986, 0.0014, 0.2404], ["Si", 0.2514, 0.2486, 0.2404], ["Si", 0.9986, 0.5014, 0.2404], ["Si", 0.2514, 0.7486, 0.2404], ["Si", 0.4986, 0.0014, 0.2404], ["Si", 0.7514, 0.2486, 0.2404], ["Si", 0.4986, 0.5014, 0.2404], ["Si", 0.7514, 0.7486, 0.2404], ["Ge", 0.1236, 0.3736, 0.2004], ["Si", 0.3764, 0.1264, 0.2004], ["Ge", 0.1236, 0.8736, 0.2004], ["Si", 0.3764, 0.6264, 0.2004], ["Ge", 0.6236, 0.3736, 0.2004], ["Si", 0.8764, 0.1264, 0.2004], ["Ge", 0.6236, 0.8736, 0.2004], ["Si", 0.8764, 0.6264, 0.2004], ["Si", 0.9986, 0.2486, 0.1596], ["Ge", 0.2514, 0.0014, 0.1596], ["Si", 0.9986, 0.7486, 0.1596], ["Ge", 0.2514, 0.5014, 0.1596], ["Si", 0.4986, 0.2486, 0.1596], ["Ge", 0.7514, 0.0014, 0.1596], ["Si", 0.4986, 0.7486, 0.1596], ["Ge", 0.7514, 0.5014, 0.1596], ["Si", 0.1236, 0.1264, 0.1197], ["Si", 0.3764, 0.3736, 0.1197], ["Si", 0.1236, 0.6264, 0.1197], ["Si", 0.3764, 0.8736, 0.1197], ["Si", 0.6236, 0.1264, 0.1197], ["Si", 0.8764, 0.3736, 0.1197], ["Si", 0.6236, 0.6264, 0.1197], ["Si", 0.8764, 0.8736, 0.1197], ["Si", 0.9952, 0.0012, 0.0807], ["Si", 0.2521, 0.2504, 0.0796], ["Si", 0.9993, 0.5013, 0.078], ["Si", 0.252, 0.7492, 0.0799], ["Si", 0.4965, 0.0024, 0.0801], ["Si", 0.7471, 0.2572, 0.0816], ["Si", 0.4977, 0.502, 0.0805], ["Si", 0.7564, 0.7495, 0.08], ["Ge", 0.1285, 0.3725, 0.0371], ["Si", 0.3827, 0.1352, 0.039], ["Ge", 0.1146, 0.867, 0.041], ["Si", 0.3842, 0.6324, 0.0393], ["Ge", 0.6049, 0.3623, 0.0401], ["Si", 0.8743, 0.1362, 0.0434], ["Ge", 0.6262, 0.8753, 0.042], ["Si", 0.8786, 0.6306, 0.0369], ["Si", 0.0107, 0.2314, 0.0004], ["Ge", 0.2274, 0.0144, 0.0035], ["Si", 0.0322, 0.7231, 0.9953], ["Ge", 0.2528, 0.514, 0.9962], ["Si", 0.4903, 0.207, 0.9826], ["Ge", 0.7266, 0.033, 0.004], ["Si", 0.526, 0.7401, 0.9998], ["Ge", 0.7182, 0.5191, 0.0035], ["Zn", 0.9983, 0.439, 0.7164], ["Al", 0.3647, 0.8749, 0.9338], ["O", 0.62, 0.417, 0.7534], ["Zn", 0.4734, 0.3681, 0.5571], ["Al", 0.1212, 0.9328, 0.811], ["Zn", 0.4466, 0.8771, 0.4761], ["Zn", 0.4495, 0.4043, 0.9217], ["Al", 0.6902, 0.8515, 0.8721], ["O", 0.451, 0.8184, 0.764], ["Al", 0.7958, 0.6885, 0.5742], ["Zn", 0.594, 0.7189, 0.766], ["Al", 0.0401, 0.7938, 0.5375], ["Zn", 0.6797, 0.947, 0.795], ["O", 0.5931, 0.1624, 0.5174], ["O", 0.2911, 0.75, 0.9125], ["O", 0.2812, 0.9455, 0.8034], ["Zn", 0.7046, 0.8465, 0.6981], ["O", 0.47, 0.7093, 0.4981], ["Zn", 0.4353, 0.3333, 0.8378], ["O", 0.5096, 0.4756, 0.6442], ["O", 0.3999, 0.2921, 0.6943], ["O", 0.9517, 0.2772, 0.9594], ["Al", 0.7059, 0.2191, 0.5486], ["Zn", 0.1229, 0.179, 0.848], ["Al", 0.3526, 0.1265, 0.9057], ["O", 0.4412, 0.806, 0.5745], ["Zn", 0.0722, 0.5945, 0.594], ["O", 0.0161, 0.8351, 0.7819], ["Zn", 0.6817, 0.1286, 0.6298], ["Zn", 0.3068, 0.431, 0.7046], ["O", 0.5208, 0.0108, 0.8126], ["O", 0.6196, 0.6926, 0.708], ["Al", 0.0885, 0.031, 0.5899], ["Zn", 0.8124, 0.0798, 0.7221], ["O", 0.2153, 0.5018, 0.5881], ["Zn", 0.5689, 0.0529, 0.7001], ["Al", 0.0619, 0.1783, 0.7604], ["Al", 0.2882, 0.5939, 0.9048], ["Zn", 0.3254, 0.7033, 0.7544], ["O", 0.8051, 0.5255, 0.4854], ["O", 0.757, 0.2669, 0.9001], ["O", 0.9981, 0.9454, 0.5552], ["Zn", 0.7149, 0.3526, 0.7051], ["O", 0.7981, 0.8452, 0.5893], ["O", 0.5527, 0.7678, 0.8611], ["O", 0.6709, 0.6774, 0.542], ["Al", 0.3888, 0.608, 0.4664], ["O", 0.3953, 0.14, 0.9537], ["Zn", 0.5809, 0.1305, 0.8555], ["Zn", 0.0798, 0.0839, 0.9302], ["Zn", 0.4244, 0.8916, 0.8466], ["Zn", 0.8064, 0.3595, 0.4761], ["O", 0.2452, 0.9828, 0.5904], ["O", 0.2341, 0.9464, 0.9548], ["Zn", 0.1261, 0.8305, 0.9113], ["Zn", 0.9442, 0.4882, 0.7934], ["O", 0.0524, 0.6545, 0.6447], ["O", 0.79, 0.9782, 0.5077], ["O", 0.664, 0.5151, 0.8725], ["Al", 0.1762, 0.6282, 0.6754], ["Zn", 0.7738, 0.5959, 0.9112], ["Zn", 0.0774, 0.0557, 0.6793], ["O", 0.4441, 0.2376, 0.8819], ["O", 0.8188, 0.3903, 0.8137], ["Zn", 0.2654, 0.5932, 0.5412], ["Zn", 0.4257, 0.1226, 0.5186], ["O", 0.7222, 0.0183, 0.672], ["O", 0.395, 0.9746, 0.8945], ["O", 0.9609, 0.6404, 0.8284], ["O", 0.0103, 0.7813, 0.9521], ["O", 0.8809, 0.374, 0.413], ["O", 0.7663, 0.7062, 0.7731], ["Zn", 0.6815, 0.0814, 0.4755], ["Zn", 0.4923, 0.61, 0.6819], ["Al", 0.484, 0.2988, 0.649], ["Zn", 0.9947, 0.2598, 0.5386], ["O", 0.622, 0.1406, 0.9836], ["Zn", 0.8781, 0.8748, 0.9316], ["O", 0.0126, 0.0364, 0.4419], ["Zn", 0.9437, 0.6212, 0.4733], ["O", 0.6189, 0.6363, 0.9829], ["Zn", 0.0477, 0.4493, 0.8691], ["Al", 0.3143, 0.8787, 0.5567], ["Al", 0.8477, 0.3571, 0.9319], ["O", 0.0904, 0.1865, 0.5798], ["O", 0.7393, 0.221, 0.4434], ["Zn", 0.9174, 0.9287, 0.4733], ["O", 0.3075, 0.5045, 0.4944], ["O", 0.9566, 0.676, 0.5616], ["O", 0.7785, 0.5799, 0.6113], ["O", 0.4411, 0.5541, 0.568], ["O", 0.5052, 0.3465, 0.9686], ["Zn", 0.8012, 0.6302, 0.7241], ["O", 0.1916, 0.6655, 0.793], ["O", 0.4728, 0.8229, 0.9653], ["Al", 0.5132, 0.6914, 0.5497], ["O", 0.5245, 0.5924, 0.804], ["O", 0.2439, 0.0901, 0.6753], ["Al", 0.1144, 0.6838, 0.8378], ["O", 0.1567, 0.5865, 0.876], ["O", 0.7717, 0.7647, 0.9056], ["O", 0.4293, 0.0645, 0.7337], ["O", 0.7861, 0.8648, 0.8301], ["O", 0.031, 0.3407, 0.7638], ["O", 0.1835, 0.7279, 0.7164], ["O", 0.8393, 0.478, 0.6942], ["Al", 0.7471, 0.3791, 0.8603], ["O", 0.2954, 0.4943, 0.9453], ["O", 0.5454, 0.0028, 0.4465], ["O", 0.7998, 0.9991, 0.9604], ["O", 0.8526, 0.7675, 0.6815], ["O", 0.3785, 0.3919, 0.4047], ["Al", 0.3199, 0.1639, 0.7132], ["O", 0.6874, 0.9641, 0.7418], ["O", 0.9567, 0.0112, 0.9016], ["O", 0.1081, 0.1244, 0.9849], ["O", 0.1993, 0.1485, 0.8953], ["O", 0.0658, 0.0859, 0.8046], ["O", 0.3853, 0.8786, 0.4153], ["O", 0.9867, 0.0989, 0.7234], ["O", 0.2418, 0.271, 0.4507], ["Zn", 0.7947, 0.0928, 0.9103], ["O", 0.121, 0.3641, 0.5238], ["O", 0.1155, 0.8379, 0.854], ["Zn", 0.6733, 0.638, 0.4836], ["O", 0.15, 0.478, 0.6935], ["Zn", 0.8834, 0.6086, 0.6547], ["O", 0.6341, 0.3375, 0.5742], ["O", 0.892, 0.4478, 0.8906], ["O", 0.042, 0.5415, 0.4367], ["Al", 0.5424, 0.6058, 0.8543], ["O", 0.5135, 0.5494, 0.44], ["O", 0.0131, 0.9911, 0.6334], ["O", 0.9891, 0.7787, 0.4903], ["O", 0.9759, 0.5957, 0.7488], ["O", 0.4203, 0.5316, 0.8808], ["Zn", 0.2158, 0.3147, 0.5749], ["O", 0.8354, 0.2635, 0.5221], ["Zn", 0.2048, 0.3599, 0.7853], ["Al", 0.248, 0.3534, 0.4941], ["O", 0.8724, 0.8816, 0.4102], ["O", 0.712, 0.743, 0.4421], ["O", 0.7795, 0.4798, 0.9561], ["O", 0.1978, 0.7642, 0.5462], ["O", 0.6259, 0.2867, 0.8291], ["Al", 0.7061, 0.3203, 0.784], ["O", 0.2812, 0.6939, 0.4415], ["O", 0.762, 0.1016, 0.5803], ["Al", 0.3674, 0.5084, 0.6147], ["O", 0.3766, 0.3863, 0.7912], ["Al", 0.8782, 0.7604, 0.8043], ["O", 0.403, 0.5549, 0.732], ["Al", 0.0846, 0.7088, 0.7557], ["Zn", 0.6733, 0.4442, 0.6179], ["Zn", 0.8873, 0.8736, 0.6391], ["O", 0.3221, 0.61, 0.6536], ["Al", 0.485, 0.4824, 0.7695], ["O", 0.3581, 0.9659, 0.5152], ["Al", 0.4137, 0.9694, 0.7747], ["O", 0.2177, 0.2049, 0.7497], ["O", 0.3512, 0.2785, 0.5282], ["Zn", 0.3423, 0.0582, 0.6298], ["O", 0.6666, 0.0068, 0.8822], ["O", 0.1306, 0.6184, 0.9864], ["Al", 0.8269, 0.9699, 0.5574], ["O", 0.6538, 0.2945, 0.6555], ["O", 0.4943, 0.127, 0.644], ["O", 0.758, 0.2292, 0.7461], ["O", 0.1405, 0.3469, 0.8378], ["O", 0.3712, 0.3362, 0.6099]]}, "structure_after_r2scan": {"lattice_angstrom": [[10.99, 0.0, 0.0], [0.0, 10.99, 0.0], [0.0, 0.0, 34.42]], "sites_fractional": [["Si", 0.9775, 0.9809, 0.3992], ["Si", 0.2738, 0.2772, 0.4025], ["Si", 0.9751, 0.4757, 0.3992], ["Si", 0.2819, 0.7568, 0.3981], ["Si", 0.4822, 0.9735, 0.4009], ["Si", 0.777, 0.2581, 0.3979], ["Si", 0.4823, 0.4844, 0.3958], ["Si", 0.7719, 0.7645, 0.3991], ["Ge", 0.1228, 0.3692, 0.3618], ["Si", 0.3775, 0.1262, 0.3645], ["Ge", 0.1246, 0.8657, 0.3637], ["Si", 0.3831, 0.6259, 0.3555], ["Ge", 0.6289, 0.3684, 0.3613], ["Si", 0.8816, 0.1218, 0.3579], ["Ge", 0.6237, 0.8687, 0.3607], ["Si", 0.8768, 0.6226, 0.3597], ["Si", 0.0017, 0.2488, 0.3187], ["Ge", 0.2501, 0.0003, 0.3219], ["Si", 0.0009, 0.7468, 0.3198], ["Ge", 0.2472, 0.4991, 0.3192], ["Si", 0.4987, 0.2464, 0.3207], ["Ge", 0.7485, 0.0002, 0.3192], ["Si", 0.5029, 0.7509, 0.3174], ["Ge", 0.7491, 0.5011, 0.3192], ["Si", 0.1236, 0.1264, 0.2794], ["Si", 0.3764, 0.3736, 0.2794], ["Si", 0.1236, 0.6264, 0.2794], ["Si", 0.3764, 0.8736, 0.2794], ["Si", 0.6236, 0.1264, 0.2794], ["Si", 0.8764, 0.3736, 0.2794], ["Si", 0.6236, 0.6264, 0.2794], ["Si", 0.8764, 0.8736, 0.2794], ["Si", 0.9986, 0.0014, 0.2404], ["Si", 0.2514, 0.2486, 0.2404], ["Si", 0.9986, 0.5014, 0.2404], ["Si", 0.2514, 0.7486, 0.2404], ["Si", 0.4986, 0.0014, 0.2404], ["Si", 0.7514, 0.2486, 0.2404], ["Si", 0.4986, 0.5014, 0.2404], ["Si", 0.7514, 0.7486, 0.2404], ["Ge", 0.1236, 0.3736, 0.2004], ["Si", 0.3764, 0.1264, 0.2004], ["Ge", 0.1236, 0.8736, 0.2004], ["Si", 0.3764, 0.6264, 0.2004], ["Ge", 0.6236, 0.3736, 0.2004], ["Si", 0.8764, 0.1264, 0.2004], ["Ge", 0.6236, 0.8736, 0.2004], ["Si", 0.8764, 0.6264, 0.2004], ["Si", 0.9986, 0.2486, 0.1596], ["Ge", 0.2514, 0.0014, 0.1596], ["Si", 0.9986, 0.7486, 0.1596], ["Ge", 0.2514, 0.5014, 0.1596], ["Si", 0.4986, 0.2486, 0.1596], ["Ge", 0.7514, 0.0014, 0.1596], ["Si", 0.4986, 0.7486, 0.1596], ["Ge", 0.7514, 0.5014, 0.1596], ["Si", 0.1236, 0.1264, 0.1197], ["Si", 0.3764, 0.3736, 0.1197], ["Si", 0.1236, 0.6264, 0.1197], ["Si", 0.3764, 0.8736, 0.1197], ["Si", 0.6236, 0.1264, 0.1197], ["Si", 0.8764, 0.3736, 0.1197], ["Si", 0.6236, 0.6264, 0.1197], ["Si", 0.8764, 0.8736, 0.1197], ["Si", 0.9929, 0.0015, 0.0811], ["Si", 0.2509, 0.2509, 0.079], ["Si", 0.9967, 0.5012, 0.0785], ["Si", 0.2508, 0.7488, 0.0804], ["Si", 0.4954, 0.0033, 0.0793], ["Si", 0.7455, 0.2585, 0.082], ["Si", 0.5016, 0.4981, 0.0814], ["Si", 0.752, 0.7508, 0.0794], ["Ge", 0.1174, 0.367, 0.0371], ["Si", 0.3833, 0.1388, 0.0375], ["Ge", 0.1107, 0.8659, 0.0421], ["Si", 0.3811, 0.6234, 0.0417], ["Ge", 0.5991, 0.3532, 0.04], ["Si", 0.865, 0.131, 0.0435], ["Ge", 0.616, 0.8694, 0.0394], ["Si", 0.8716, 0.6256, 0.0371], ["Si", 0.0, 0.2229, 0.0003], ["Ge", 0.2249, 0.0154, 0.007], ["Si", 0.0251, 0.7208, 0.9983], ["Ge", 0.2426, 0.5116, 1.0], ["Si", 0.4846, 0.2049, 0.9794], ["Ge", 0.7167, 0.0299, 0.0032], ["Si", 0.5147, 0.7234, 0.9992], ["Ge", 0.7132, 0.5071, 0.0037], ["Zn", 0.9834, 0.4073, 0.7115], ["Al", 0.3338, 0.8521, 0.9359], ["O", 0.6176, 0.3965, 0.7529], ["Zn", 0.4612, 0.351, 0.5519], ["Al", 0.0964, 0.9027, 0.8005], ["Zn", 0.4239, 0.8619, 0.4732], ["Zn", 0.4426, 0.4373, 0.9288], ["Al", 0.705, 0.8195, 0.8682], ["O", 0.4325, 0.7773, 0.7549], ["Al", 0.7753, 0.6709, 0.5725], ["Zn", 0.5695, 0.682, 0.7658], ["Al", 0.0208, 0.7732, 0.5351], ["Zn", 0.6612, 0.9165, 0.7915], ["O", 0.5781, 0.1493, 0.5139], ["O", 0.2403, 0.7449, 0.9134], ["O", 0.2405, 0.9143, 0.7814], ["Zn", 0.7067, 0.7856, 0.7075], ["O", 0.453, 0.6949, 0.4962], ["Zn", 0.4422, 0.2517, 0.8249], ["O", 0.4916, 0.4473, 0.6401], ["O", 0.3897, 0.257, 0.6905], ["O", 0.9383, 0.2573, 0.9581], ["Al", 0.6916, 0.2019, 0.5453], ["Zn", 0.106, 0.148, 0.8455], ["Al", 0.3431, 0.1023, 0.9039], ["O", 0.4199, 0.7862, 0.5725], ["Zn", 0.0476, 0.5667, 0.5903], ["O", 0.9917, 0.7999, 0.7736], ["Zn", 0.662, 0.1069, 0.6247], ["Zn", 0.2919, 0.3891, 0.7039], ["O", 0.498, 0.963, 0.806], ["O", 0.6047, 0.6401, 0.7076], ["Al", 0.066, 0.011, 0.5873], ["Zn", 0.8051, 0.0466, 0.7176], ["O", 0.1968, 0.481, 0.5845], ["Zn", 0.5634, 0.0113, 0.6958], ["Al", 0.0535, 0.1475, 0.7562], ["Al", 0.2627, 0.5904, 0.9062], ["Zn", 0.3024, 0.667, 0.7495], ["O", 0.7791, 0.5075, 0.4851], ["O", 0.7494, 0.2322, 0.8963], ["O", 0.9782, 0.9254, 0.5524], ["Zn", 0.7009, 0.3078, 0.6998], ["O", 0.7731, 0.8297, 0.5858], ["O", 0.5655, 0.7418, 0.8583], ["O", 0.6514, 0.6585, 0.5402], ["Al", 0.3727, 0.5947, 0.464], ["O", 0.3858, 0.1486, 0.9493], ["Zn", 0.6083, 0.1291, 0.8709], ["Zn", 0.0904, 0.0586, 0.9333], ["Zn", 0.4655, 0.8904, 0.8547], ["Zn", 0.7906, 0.3452, 0.4741], ["O", 0.2215, 0.9586, 0.5877], ["O", 0.2306, 0.9515, 0.9582], ["Zn", 0.0799, 0.8248, 0.9021], ["Zn", 0.951, 0.4484, 0.7912], ["O", 0.0306, 0.605, 0.643], ["O", 0.7745, 0.9643, 0.5039], ["O", 0.6511, 0.4877, 0.8704], ["Al", 0.1597, 0.5887, 0.6713], ["Zn", 0.7593, 0.5684, 0.9106], ["Zn", 0.0661, 0.0218, 0.6753], ["O", 0.4414, 0.1755, 0.8715], ["O", 0.8143, 0.3623, 0.8105], ["Zn", 0.2452, 0.5727, 0.538], ["Zn", 0.4123, 0.1038, 0.5141], ["O", 0.7155, 0.0044, 0.6675], ["O", 0.3834, 0.9464, 0.8976], ["O", 0.9471, 0.6082, 0.8242], ["O", 0.9969, 0.7664, 0.954], ["O", 0.8735, 0.367, 0.4116], ["O", 0.7431, 0.6719, 0.7698], ["Zn", 0.6703, 0.0701, 0.4722], ["Zn", 0.4711, 0.5739, 0.6796], ["Al", 0.4669, 0.2712, 0.644], ["Zn", 0.981, 0.2379, 0.5346], ["O", 0.6129, 0.129, 0.9782], ["Zn", 0.8498, 0.8398, 0.9412], ["O", 0.0081, 0.0292, 0.4419], ["Zn", 0.9033, 0.6183, 0.4684], ["O", 0.6133, 0.6241, 0.9818], ["Zn", 0.0361, 0.4257, 0.8684], ["Al", 0.2938, 0.8579, 0.5538], ["Al", 0.8298, 0.3312, 0.9308], ["O", 0.0731, 0.1662, 0.5769], ["O", 0.7296, 0.2096, 0.4403], ["Zn", 0.9095, 0.9192, 0.4715], ["O", 0.2932, 0.4879, 0.4911], ["O", 0.936, 0.6575, 0.5598], ["O", 0.7587, 0.5636, 0.6104], ["O", 0.4238, 0.5333, 0.5647], ["O", 0.5155, 0.3406, 0.9633], ["Zn", 0.7576, 0.5508, 0.7292], ["O", 0.1689, 0.6256, 0.7871], ["O", 0.4467, 0.7874, 0.9632], ["Al", 0.495, 0.6735, 0.5477], ["O", 0.5013, 0.5594, 0.8041], ["O", 0.2326, 0.0563, 0.6717], ["Al", 0.1006, 0.6549, 0.8328], ["O", 0.1448, 0.5626, 0.8725], ["O", 0.782, 0.735, 0.9028], ["O", 0.4234, 0.0258, 0.728], ["O", 0.7828, 0.8372, 0.8238], ["O", 0.0214, 0.3085, 0.7589], ["O", 0.1638, 0.6894, 0.7115], ["O", 0.8214, 0.4386, 0.6908], ["Al", 0.7428, 0.3585, 0.8569], ["O", 0.279, 0.4948, 0.9478], ["O", 0.5307, 0.9911, 0.446], ["O", 0.7921, 0.986, 0.9597], ["O", 0.8407, 0.7555, 0.6767], ["O", 0.3736, 0.3879, 0.4059], ["Al", 0.3121, 0.127, 0.7095], ["O", 0.6818, 0.929, 0.7379], ["O", 0.9703, 0.9718, 0.9041], ["O", 0.1025, 0.1201, 0.9864], ["O", 0.1897, 0.1261, 0.8919], ["O", 0.0458, 0.0599, 0.8013], ["O", 0.375, 0.8703, 0.4132], ["O", 0.9775, 0.066, 0.7202], ["O", 0.2347, 0.2541, 0.447], ["Zn", 0.8143, 0.0584, 0.9083], ["O", 0.1092, 0.3401, 0.5203], ["O", 0.0973, 0.812, 0.8442], ["Zn", 0.6465, 0.6176, 0.4792], ["O", 0.1388, 0.4394, 0.6906], ["Zn", 0.8591, 0.594, 0.6556], ["O", 0.6191, 0.3192, 0.5711], ["O", 0.8766, 0.418, 0.8886], ["O", 0.0232, 0.536, 0.4382], ["Al", 0.5302, 0.5834, 0.8539], ["O", 0.5067, 0.5458, 0.4391], ["O", 0.986, 0.9748, 0.6302], ["O", 0.9697, 0.7656, 0.4883], ["O", 0.9519, 0.5585, 0.7454], ["O", 0.4086, 0.5464, 0.8864], ["Zn", 0.2015, 0.29, 0.5709], ["O", 0.8214, 0.2453, 0.5193], ["Zn", 0.1961, 0.3233, 0.7835], ["Al", 0.236, 0.3353, 0.4905], ["O", 0.8662, 0.8794, 0.4086], ["O", 0.7346, 0.7158, 0.4414], ["O", 0.7658, 0.457, 0.9548], ["O", 0.1788, 0.743, 0.543], ["O", 0.627, 0.2547, 0.8262], ["Al", 0.7039, 0.2904, 0.7809], ["O", 0.2703, 0.6851, 0.4389], ["O", 0.746, 0.0833, 0.5765], ["Al", 0.3494, 0.4828, 0.6105], ["O", 0.3708, 0.3399, 0.7867], ["Al", 0.8642, 0.7241, 0.7981], ["O", 0.3869, 0.5148, 0.7306], ["Al", 0.0623, 0.6719, 0.7496], ["Zn", 0.6566, 0.4258, 0.6146], ["Zn", 0.8377, 0.8793, 0.6377], ["O", 0.3065, 0.581, 0.6504], ["Al", 0.4731, 0.4489, 0.7683], ["O", 0.34, 0.9487, 0.5134], ["Al", 0.3912, 0.9251, 0.7679], ["O", 0.2099, 0.1748, 0.7459], ["O", 0.3398, 0.2611, 0.5241], ["Zn", 0.3267, 0.0315, 0.6247], ["O", 0.6753, 0.9732, 0.8798], ["O", 0.1298, 0.6225, 0.9905], ["Al", 0.8081, 0.9508, 0.5534], ["O", 0.6361, 0.2694, 0.6505], ["O", 0.4786, 0.1007, 0.6369], ["O", 0.7431, 0.1958, 0.7423], ["O", 0.1099, 0.3191, 0.8329], ["O", 0.3523, 0.3119, 0.6059]]}, "definitions": "The barrier for holes is the channel's valence edge less the insulator's, and that for electrons is the insulator's conduction edge less the channel's. By our own rule, the glass's valence edge passes over one filled level for every 20 anions, which in oxides usually puts it 0.2 to 0.7 eV under the highest, and with nitrogen can put it further. Its conduction edge passes over up to as many empty levels that are spread over fewer than ten atoms.", "run_times": ["r²SCAN and HSE06 on the channel's crystal in our DFT code (8 atoms): 120 s on 16 vCPUs (Intel Xeon).", "melt, quench and vibrations of the glass with PET-MAD, 6 runs (132 atoms): 1,769 to 4,527 s each on 4 vCPUs (AMD EPYC, Intel Xeon).", "r²SCAN relaxation of the glass in our DFT code, 6 runs (132 atoms): 262 to 813 s each on 16 vCPUs (Intel Xeon).", "levels of the glass in our DFT code, once with HSE06 and twice with dielectric-dependent PBE0, 6 runs (132 atoms): 365 to 1,210 s each on 16 vCPUs (AMD EPYC, Intel Xeon).", "melt and quench of the insulator on the channel with PET-MAD, 10 runs (258 atoms): 641 to 1,588 s each on 16 vCPUs (AMD EPYC, Intel Xeon).", "r²SCAN relaxation of the stack in our DFT code, 10 runs (258 atoms): 166 to 544 s each on 16 vCPUs (AMD EPYC, Intel Xeon)."]}